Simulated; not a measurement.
{"material": "GdB₆ on Ga₂AsSb(001)", "family": "metallic compounds on III–V and II–VI semiconductors", "design": {"semiconductor": "Ga2AsSb", "face": "(001)", "contact": "GdB6"}, "name": "GdB₆ on Ga₂AsSb(001)", "semiconductor": "Ga2AsSb", "semiconductor_face": "(001)", "contact": "GdB6", "contact_structure": "relaxed from COD 1009053", "contact_space_group": "Pm-3m", "spin": "none, so any magnetic order is left out", "terminating_element": null, "segregated_element": null, "method": "Periodic cells of alternating semiconductor and contact, each with two interfaces and its own orientation of the contact, which takes the strain. The learned potential PET-MAD chose each cell's endings and arrangement. Our DFT code then relaxed all but the semiconductor's middle in r²SCAN (PAW, 480 eV). A barrier joins r²SCAN's Fermi level to the bulk's HSE06 band edges through the electrostatic potential in that middle, with spin–orbit coupling in the valence edge. It and the interface energy are means of the cell's two interfaces. The interface energy is against the bulk semiconductor and the strained contact, whose strain energy is the learned potential's, at the chemical potentials given, which are in the middle of any range that is left free, and against the pure element for any added atoms. That with no reservoir has each cell at the potentials that favour it least, of those that the two crystals allow with the difference between the two mixed elements held as given. A relaxation has settled once its forces are under 0.12 eV/Å and the next step promises under 0.03 eV, or once they are under 0.35 eV/Å and two steps have gained under 0.03 eV.", "check_against_measurements": {"summary": "This method failed its comparison with measurements on such contacts. Against 47 published barriers of cleanly laid contacts on III–V crystals, nearly all pure metals and two on an antimony-covered face, it was 0.30 eV off (root mean square), and 0.19 eV too low on average. The difference between two contacts on one crystal was 0.22 eV off, which is worse than the 0.17 eV of predicting none, though the difference between two semiconductors under one metal did beat that. These compounds, the ordered alloys and interface energies are unchecked. So these values are this method's, and aren't known to be a real contact's.", "properties": {}}, "known_limit": "Where our DFT code holds a lanthanide's 4f shell in the core, it uses pslibrary's PAW files with an added f projector. That projector was set by agreement with VASP, so a repeat in VASP isn't wholly independent.", "notes": ["arsenic's chemical potential is against its layers as r²SCAN relaxed them, which lie much further apart than in grey arsenic", "the 4f electrons of Gd are held in the core, as for a trivalent atom", "every interface is clean and at 0 K; the search lets the outer 3 to 4 Å of each crystal mix, which for a reactive metal can take up most or all of the contact, as that may be only 11 Å thick", "the search is short and can miss the lowest arrangement, and the barriers have no image lowering or band bending", "the k-mesh is shifted to leave out the zone's centre, so states at a band's very edge aren't sampled; a negative barrier means that the Fermi level lies in the band, and its size is rough", "VASP supplied the band edges' small steps from the k-mesh to the true extrema, and the spin–orbit shift", "the learned potential was given Y in place of Gd", "the two mixed elements' chemical potentials differ as the energies of formation of GaAs and GaSb do, or as nearly as the contact allows", "Ga₂AsSb is an ordered crystal, which stands for the alloy with equal parts", "a parent compound's calculated gap is 0.2 to 0.4 eV too narrow, so this crystal's is probably narrower than the real alloy's"], "caution": "Some of these results are doubtful; see the notes after them.", "electron_barrier_eV": 0.05, "hole_barrier_eV": 0.36, "hse06_band_gap_eV": 0.41, "interface_energy_J_per_m2": 0.67, "interface_energy_with_no_reservoir_J_per_m2": 1.75, "values_are": "means over the cells", "cells_without_a_result": 0, "barrier_standard_error_eV": 0.17, "barrier_standard_error_is": "from the difference between a cell's two interfaces", "chemical_potentials_against_the_elements_eV": {"Ga": -0.2, "As": -0.63, "Sb": -0.2, "Gd": -1.75, "B": -0.29}, "cells": [{"contact_face": "(100)", "contact_strains_percent": [2.0, 2.0], "area_angstrom2": 69.7, "formula": "As16B71Ga28Gd16Sb16", "electron_barrier_eV": 0.01, "hole_barrier_eV": 0.4, "interface_energy_J_per_m2": 0.54, "rough_electron_barriers_at_the_semiconductors_upper_and_lower_faces_from_the_field_in_its_middle_eV": [-0.34, 0.36], "k_mesh": [4, 4, 1], "largest_force_eV_per_angstrom": 0.31, "relaxation_settled": false, "thickest_mixed_layer_angstrom": 0.0, "contact_atoms": 87, "contact_atoms_over_3.6_angstrom_from_the_semiconductors": 54, "structure_from_the_learned_potential": {"lattice_angstrom": [[8.351, 0.0, 0.0], [0.0, 8.351, 0.0], [-1.909, -2.095, 35.56]], "species": ["B", "B", "B", "B", "B", "B", "B", "B", "B", "B", "B", "B", "B", "B", "B", "B", "B", "B", "B", "B", "B", "B", "B", "Gd", "Gd", "Gd", "Gd", "Sb", "Sb", "Sb", "Sb", "Ga", "Ga", "Ga", "Ga", "As", "As", "As", "As", "Ga", "Ga", "Ga", "Ga", "Sb", "Sb", "Sb", "Sb", "Ga", "Ga", "Ga", "Ga", "As", "As", "As", "As", "Ga", "Ga", "Ga", "Ga", "Sb", "Sb", "Sb", "Sb", "Ga", "Ga", "Ga", "Ga", "As", "As", "As", "As", "Ga", "Ga", "Ga", "Ga", "Sb", "Sb", "Sb", "Sb", "Ga", "Ga", "Ga", "Ga", "As", "As", "As", "As", "Gd", "Gd", "Gd", "Gd", "B", "B", "B", "B", "B", "B", "B", "B", "B", "B", "B", "B", "B", "B", "B", "B", "B", "B", "B", "B", "B", "B", "B", "B", "Gd", "Gd", "Gd", "Gd", "B", "B", "B", "B", "B", "B", "B", "B", "B", "B", "B", "B", "B", "B", "B", "B", "B", "B", "B", "B", "B", "B", "B", "B", "Gd", "Gd", "Gd", "Gd"], "cartesian_positions_angstrom": [[4.225, 2.083, -14.939], [0.0, 6.261, -14.914], [0.014, 2.082, -14.93], [4.183, 6.258, -14.899], [2.941, 2.082, -13.771], [5.478, 2.08, -13.728], [1.285, 2.084, -13.732], [0.01, 4.994, -13.709], [4.208, 0.822, -13.714], [0.013, 7.522, -13.706], [7.13, 2.084, -13.702], [4.209, 3.34, -13.715], [1.256, 6.257, -13.695], [0.031, 0.831, -13.698], [0.028, 3.335, -13.699], [4.189, 5.01, -13.68], [2.926, 6.258, -13.679], [4.19, 7.504, -13.684], [5.425, 6.258, -13.675], [7.098, 6.259, -13.675], [4.187, 2.08, -12.485], [4.156, 6.257, -12.43], [-0.006, 6.256, -12.438], [2.082, 0.138, -12.089], [2.079, 4.034, -12.091], [6.398, 4.033, -12.062], [6.398, 0.134, -12.06], [0.053, 2.091, -10.405], [4.75, 6.267, -10.258], [4.252, 2.096, -10.238], [0.538, 6.264, -10.23], [8.32, 0.082, -8.678], [8.316, 4.1, -8.678], [4.138, 8.288, -8.644], [4.134, 4.257, -8.638], [6.247, 8.362, -7.292], [6.246, 4.175, -7.29], [2.058, 0.007, -7.291], [2.054, 4.178, -7.29], [6.266, 6.269, -5.899], [6.262, 2.093, -5.895], [2.082, 6.269, -5.898], [2.096, 2.092, -5.895], [8.351, 6.264, -4.326], [0.0, 2.088, -4.326], [4.176, 6.264, -4.326], [4.176, 2.088, -4.326], [0.0, 0.0, -2.748], [0.0, 4.176, -2.748], [4.176, 0.0, -2.748], [4.176, 4.176, -2.748], [6.264, 8.351, -1.374], [6.264, 4.176, -1.374], [2.088, 0.0, -1.374], [2.088, 4.176, -1.374], [6.264, 6.264, 0.0], [6.264, 2.088, 0.0], [2.088, 6.264, 0.0], [2.088, 2.088, 0.0], [8.351, 6.264, 1.579], [0.0, 2.088, 1.579], [4.176, 6.264, 1.579], [4.176, 2.088, 1.579], [0.0, 0.0, 3.158], [0.0, 4.176, 3.158], [4.176, 0.0, 3.158], [4.176, 4.176, 3.158], [6.264, 8.351, 4.531], [6.264, 4.176, 4.531], [2.088, 0.0, 4.531], [2.088, 4.176, 4.531], [6.262, 6.268, 5.884], [6.262, 2.092, 5.884], [2.086, 6.261, 5.882], [2.086, 2.086, 5.882], [-0.002, 2.058, 7.492], [4.171, 6.279, 7.492], [8.35, 6.233, 7.492], [4.172, 2.104, 7.492], [-0.009, -0.034, 9.079], [-0.007, 4.142, 9.079], [4.162, 8.372, 9.078], [4.163, 4.196, 9.08], [2.074, 0.438, 10.477], [2.076, 4.612, 10.481], [6.253, 3.734, 10.481], [6.249, 7.908, 10.477], [8.412, 2.092, 12.172], [8.409, 6.264, 12.172], [4.244, 6.241, 12.171], [4.241, 2.066, 12.17], [2.137, 4.148, 12.47], [2.135, 8.325, 12.465], [6.313, 4.185, 12.472], [6.308, 0.008, 12.468], [6.324, 5.44, 13.725], [2.147, 2.892, 13.724], [2.144, 7.068, 13.718], [6.321, 1.264, 13.72], [2.146, 1.225, 13.74], [2.149, 5.401, 13.742], [6.32, 7.108, 13.746], [6.322, 2.931, 13.748], [0.891, 4.158, 13.738], [0.888, 8.334, 13.729], [5.067, 4.173, 13.739], [5.064, -0.002, 13.736], [3.4, 4.156, 13.716], [7.575, 4.177, 13.718], [7.571, 0.001, 13.71], [3.396, 8.332, 13.711], [2.17, 4.15, 14.942], [6.345, 4.183, 14.943], [2.162, 8.323, 14.932], [6.343, 0.01, 14.936], [0.312, 6.211, 15.958], [0.308, 2.075, 15.963], [4.455, 6.251, 15.965], [4.461, 2.131, 15.962], [2.249, 8.327, 16.555], [2.253, 4.153, 16.566], [6.433, 8.354, 16.56], [6.428, 4.177, 16.567], [1.018, 8.334, 17.802], [1.014, 4.157, 17.809], [5.18, 8.344, 17.787], [5.181, 4.171, 17.807], [2.274, 1.237, 17.787], [2.269, 5.407, 17.8], [6.444, 1.255, 17.789], [6.443, 5.424, 17.797], [2.273, 7.077, 17.794], [2.27, 2.907, 17.804], [6.444, 7.086, 17.786], [6.44, 2.918, 17.799], [3.521, 8.336, 17.769], [3.513, 4.162, 17.797], [7.702, 8.343, 17.783], [7.696, 4.166, 17.797], [2.288, 8.336, 19.005], [2.265, 4.159, 19.026], [6.438, 8.343, 19.01], [6.436, 4.171, 19.024], [-0.035, 6.335, 19.871], [-0.036, 1.994, 19.869], [4.488, 6.433, 19.898], [4.463, 1.878, 19.903]]}, "structure_relaxed_in_r2scan": {"lattice_angstrom": [[8.351, 0.0, 0.0], [0.0, 8.351, 0.0], [-3.126, -2.485, 35.652]], "species": ["B", "B", "B", "B", "B", "B", "B", "B", "B", "B", "B", "B", "B", "B", "B", "B", "B", "B", "B", "B", "B", "B", "B", "Gd", "Gd", "Gd", "Gd", "Sb", "Sb", "Sb", "Sb", "Ga", "Ga", "Ga", "Ga", "As", "As", "As", "As", "Ga", "Ga", "Ga", "Ga", "Sb", "Sb", "Sb", "Sb", "Ga", "Ga", "Ga", "Ga", "As", "As", "As", "As", "Ga", "Ga", "Ga", "Ga", "Sb", "Sb", "Sb", "Sb", "Ga", "Ga", "Ga", "Ga", "As", "As", "As", "As", "Ga", "Ga", "Ga", "Ga", "Sb", "Sb", "Sb", "Sb", "Ga", "Ga", "Ga", "Ga", "As", "As", "As", "As", "Gd", "Gd", "Gd", "Gd", "B", "B", "B", "B", "B", "B", "B", "B", "B", "B", "B", "B", "B", "B", "B", "B", "B", "B", "B", "B", "B", "B", "B", "B", "Gd", "Gd", "Gd", "Gd", "B", "B", "B", "B", "B", "B", "B", "B", "B", "B", "B", "B", "B", "B", "B", "B", "B", "B", "B", "B", "B", "B", "B", "B", "Gd", "Gd", "Gd", "Gd"], "cartesian_positions_angstrom": [[5.138, 2.086, -14.922], [0.938, 6.261, -14.912], [0.948, 2.084, -14.869], [5.111, 6.261, -14.923], [3.865, 2.086, -13.726], [6.399, 2.085, -13.688], [2.202, 2.085, -13.626], [0.95, 4.996, -13.695], [5.138, 0.83, -13.684], [0.95, 7.525, -13.694], [8.068, 2.084, -13.627], [5.138, 3.342, -13.684], [2.189, 6.26, -13.669], [0.967, 0.843, -13.614], [0.966, 3.326, -13.614], [5.124, 5.011, -13.688], [3.858, 6.261, -13.699], [5.124, 7.512, -13.69], [6.358, 6.261, -13.681], [8.031, 6.261, -13.685], [5.083, 2.085, -12.436], [5.08, 6.262, -12.433], [0.904, 6.261, -12.43], [3.082, 0.068, -11.935], [3.081, 4.102, -11.935], [7.332, 4.099, -11.94], [7.332, 0.071, -11.938], [0.892, 2.085, -10.39], [5.368, 6.262, -10.205], [5.305, 2.086, -10.208], [1.1, 6.26, -10.186], [8.38, 0.104, -8.741], [8.378, 4.067, -8.741], [4.112, 8.318, -8.828], [4.111, 4.206, -8.828], [6.245, 8.354, -7.32], [6.244, 4.17, -7.32], [2.091, -0.009, -7.264], [2.09, 4.181, -7.264], [6.267, 6.262, -5.935], [6.261, 2.086, -5.93], [2.094, 6.262, -5.898], [2.094, 2.086, -5.91], [8.351, 6.264, -4.326], [0.0, 2.088, -4.326], [4.176, 6.264, -4.326], [4.176, 2.088, -4.326], [0.0, 0.0, -2.748], [0.0, 4.176, -2.748], [4.176, 0.0, -2.748], [4.176, 4.176, -2.748], [6.264, 8.351, -1.374], [6.264, 4.176, -1.374], [2.088, 0.0, -1.374], [2.088, 4.176, -1.374], [6.264, 6.264, 0.0], [6.264, 2.088, 0.0], [2.088, 6.264, 0.0], [2.088, 2.088, 0.0], [8.351, 6.264, 1.579], [0.0, 2.088, 1.579], [4.176, 6.264, 1.579], [4.176, 2.088, 1.579], [0.0, 0.0, 3.158], [0.0, 4.176, 3.158], [4.176, 0.0, 3.158], [4.176, 4.176, 3.158], [6.264, 8.351, 4.531], [6.264, 4.176, 4.531], [2.088, 0.0, 4.531], [2.088, 4.176, 4.531], [6.263, 6.275, 5.91], [6.263, 2.098, 5.91], [2.087, 6.273, 5.911], [2.086, 2.097, 5.91], [0.002, 2.131, 7.519], [4.175, 6.309, 7.518], [8.353, 6.308, 7.52], [4.174, 2.133, 7.516], [-0.065, 0.046, 9.144], [-0.062, 4.221, 9.14], [4.252, 8.399, 9.139], [4.254, 4.222, 9.137], [2.099, -0.184, 10.523], [2.101, 3.99, 10.52], [6.275, 3.442, 10.556], [6.272, 7.618, 10.563], [8.358, 1.643, 12.137], [8.36, 5.826, 12.136], [4.199, 5.827, 12.14], [4.2, 1.643, 12.139], [2.101, 3.763, 12.518], [2.103, 7.94, 12.522], [6.277, 3.785, 12.536], [6.277, -0.391, 12.544], [6.276, 5.028, 13.806], [2.1, 2.494, 13.788], [2.101, 6.67, 13.791], [6.276, 0.851, 13.812], [2.099, 0.833, 13.81], [2.098, 5.009, 13.807], [6.277, 6.693, 13.816], [6.276, 2.516, 13.81], [0.846, 3.752, 13.769], [0.847, 7.927, 13.774], [5.02, 3.761, 13.791], [5.022, -0.415, 13.802], [3.349, 3.753, 13.786], [7.528, 3.757, 13.802], [7.528, -0.419, 13.81], [3.35, 7.928, 13.793], [2.089, 3.754, 15.008], [6.269, 3.774, 15.026], [2.088, 7.929, 15.014], [6.27, -0.402, 15.038], [0.061, 5.822, 15.735], [0.062, 1.68, 15.733], [4.199, 5.836, 15.742], [4.198, 1.7, 15.745], [2.032, 7.936, 16.646], [2.035, 3.761, 16.64], [6.216, 7.947, 16.672], [6.215, 3.771, 16.656], [0.771, 7.944, 17.871], [0.773, 3.769, 17.86], [4.942, 7.947, 17.878], [4.945, 3.77, 17.863], [2.023, 0.846, 17.862], [2.025, 5.018, 17.862], [6.197, 0.85, 17.889], [6.199, 5.023, 17.879], [2.023, 6.69, 17.869], [2.024, 2.518, 17.866], [6.197, 6.695, 17.89], [6.199, 2.522, 17.881], [3.273, 7.945, 17.874], [3.273, 3.768, 17.871], [7.45, 7.946, 17.903], [7.452, 3.771, 17.885], [2.023, 7.948, 19.095], [2.016, 3.77, 19.09], [6.183, 7.949, 19.132], [6.188, 3.775, 19.104], [-0.26, 5.953, 20.092], [-0.256, 1.603, 20.089], [4.143, 6.014, 20.094], [4.136, 1.523, 20.092]]}}, {"contact_face": "(100)", "contact_strains_percent": [2.0, 2.0], "area_angstrom2": 87.2, "formula": "As26B90Ga40Gd22Sb20", "electron_barrier_eV": 0.09, "hole_barrier_eV": 0.32, "interface_energy_J_per_m2": 0.8, "depth_of_the_deepest_atom_whose_bonding_differs_from_the_bulks_angstrom": 4.4, "k_mesh": [4, 4, 1], "largest_force_eV_per_angstrom": 0.264, "relaxation_settled": false, "thickest_mixed_layer_angstrom": 1.0, "contact_atoms": 112, "contact_atoms_over_3.6_angstrom_from_the_semiconductors": 71, "structure_from_the_learned_potential": {"lattice_angstrom": [[4.176, 8.351, 0.0], [-8.351, 4.176, 0.0], [-4.32, -3.033, 39.503]], "species": ["B", "B", "B", "B", "B", "B", "B", "B", "B", "B", "B", "B", "B", "B", "B", "B", "B", "B", "B", "B", "B", "B", "B", "B", "B", "B", "B", "B", "B", "B", "Gd", "Gd", "Gd", "Gd", "Gd", "As", "As", "As", "As", "As", "As", "Ga", "Ga", "Ga", "Ga", "Ga", "Sb", "Sb", "Sb", "Sb", "Sb", "Ga", "Ga", "Ga", "Ga", "Ga", "As", "As", "As", "As", "As", "Ga", "Ga", "Ga", "Ga", "Ga", "Sb", "Sb", "Sb", "Sb", "Sb", "Ga", "Ga", "Ga", "Ga", "Ga", "As", "As", "As", "As", "As", "Ga", "Ga", "Ga", "Ga", "Ga", "Sb", "Sb", "Sb", "Sb", "Sb", "Ga", "Ga", "Ga", "Ga", "Ga", "As", "As", "As", "As", "As", "Ga", "Ga", "Ga", "Ga", "Ga", "Sb", "Sb", "Sb", "Sb", "Sb", "Ga", "Ga", "Ga", "Ga", "As", "As", "Gd", "Gd", "As", "Ga", "As", "As", "Gd", "Gd", "Gd", "Gd", "Gd", "B", "B", "B", "B", "B", "B", "B", "B", "B", "B", "B", "B", "B", "B", "B", "B", "B", "B", "B", "B", "B", "B", "B", "B", "B", "B", "B", "B", "B", "B", "Gd", "Gd", "Gd", "Gd", "Gd", "B", "B", "B", "B", "B", "B", "B", "B", "B", "B", "B", "B", "B", "B", "B", "B", "B", "B", "B", "B", "B", "B", "B", "B", "B", "B", "B", "B", "B", "B", "Gd", "Gd", "Gd", "Gd", "Gd"], "cartesian_positions_angstrom": [[-3.608, 6.584, -18.065], [2.198, 5.752, -18.017], [-6.985, 4.149, -18.04], [-0.25, 9.089, -18.012], [-1.075, 3.243, -17.93], [-2.625, 7.354, -16.885], [-2.046, 11.442, -16.882], [-4.37, 7.607, -16.876], [-5.386, 8.931, -16.83], [-3.802, 11.701, -16.858], [-5.967, 4.851, -16.836], [3.215, 6.508, -16.819], [-2.874, 5.596, -16.822], [-1.296, 8.347, -16.832], [1.449, 6.747, -16.801], [-4.626, 5.845, -16.838], [1.213, 5.004, -16.79], [0.449, 8.089, -16.782], [-1.047, 10.103, -16.837], [-1.881, 4.261, -16.78], [0.71, 9.846, -16.766], [-2.132, 2.507, -16.736], [-7.709, 5.115, -16.749], [-0.134, 4.014, -16.679], [-0.371, 2.28, -16.641], [-3.601, 6.636, -15.591], [-6.927, 4.032, -15.578], [2.225, 5.758, -15.539], [-0.332, 9.092, -15.526], [-1.22, 3.321, -15.424], [2.672, 8.614, -15.298], [-3.237, 9.579, -15.251], [-4.174, 3.677, -15.217], [-6.365, 6.979, -15.074], [-0.842, 6.189, -15.04], [1.599, 5.251, -13.674], [-3.563, 7.252, -13.657], [-6.839, 3.982, -13.532], [-1.95, 3.782, -13.455], [-0.418, 8.672, -13.49], [1.933, 8.646, -12.676], [-6.284, 6.475, -12.207], [-1.853, 10.38, -12.118], [-2.198, 5.934, -11.989], [2.119, 6.451, -11.641], [-1.93, 2.317, -11.46], [-3.986, 10.359, -10.366], [-4.289, 6.128, -10.336], [-0.104, 6.246, -10.29], [-4.2, 2.264, -10.185], [0.249, 2.124, -10.162], [-4.144, 8.267, -8.753], [-0.039, 8.382, -8.735], [-4.117, 12.473, -8.707], [0.007, 4.207, -8.615], [-4.239, 4.257, -8.53], [-6.301, 4.179, -7.206], [2.127, 4.21, -7.308], [2.09, 8.338, -7.369], [-2.093, 4.181, -7.258], [-2.092, 8.342, -7.314], [-2.093, 10.413, -5.896], [-6.27, 6.306, -5.898], [2.095, 6.286, -5.923], [-2.087, 2.063, -5.925], [-2.083, 6.274, -5.902], [-4.176, 2.088, -4.326], [-4.176, 6.264, -4.326], [-4.176, 10.439, -4.326], [0.0, 2.088, -4.326], [0.0, 6.264, -4.326], [-4.176, 4.176, -2.748], [-4.176, 8.351, -2.748], [0.0, 0.0, -2.748], [0.0, 4.176, -2.748], [0.0, 8.351, -2.748], [-6.264, 4.176, -1.374], [2.088, 4.176, -1.374], [2.088, 8.351, -1.374], [-2.088, 4.176, -1.374], [-2.088, 8.351, -1.374], [-2.088, 10.439, 0.0], [-6.264, 6.264, 0.0], [2.088, 6.264, 0.0], [-2.088, 2.088, 0.0], [-2.088, 6.264, 0.0], [-4.176, 2.088, 1.579], [-4.176, 6.264, 1.579], [-4.176, 10.439, 1.579], [0.0, 2.088, 1.579], [0.0, 6.264, 1.579], [-4.176, 4.176, 3.158], [-4.176, 8.351, 3.158], [0.0, 0.0, 3.158], [0.0, 4.176, 3.158], [0.0, 8.351, 3.158], [-6.264, 4.176, 4.531], [2.088, 4.176, 4.531], [2.088, 8.351, 4.531], [-2.088, 4.176, 4.531], [-2.088, 8.351, 4.531], [-2.011, 10.448, 5.932], [-6.199, 6.252, 5.86], [2.126, 6.287, 5.865], [-2.259, 2.09, 5.994], [-2.051, 6.256, 5.872], [-4.103, 5.954, 7.438], [-4.315, 2.474, 7.722], [0.011, 1.812, 7.369], [0.064, 6.313, 7.475], [-4.162, 10.451, 7.531], [0.101, 3.921, 8.756], [-4.445, 8.166, 8.668], [-0.161, 8.599, 9.046], [4.029, 8.268, 9.249], [-1.679, 4.597, 10.278], [1.922, 8.681, 10.351], [-4.525, 5.146, 10.379], [0.807, 6.024, 10.586], [-6.043, 7.781, 10.421], [-2.764, 2.66, 11.286], [-7.106, 3.891, 11.283], [-1.556, 8.145, 11.342], [-4.171, 8.747, 12.759], [0.984, 2.302, 12.823], [-1.671, 5.627, 12.992], [-4.954, 3.054, 13.09], [1.61, 8.218, 13.136], [1.157, 5.372, 13.21], [-4.501, 5.946, 13.207], [-3.665, 11.95, 13.236], [-1.189, 8.548, 13.359], [-2.123, 2.666, 13.358], [2.028, 4.238, 14.431], [-4.727, 11.152, 14.449], [-5.318, 7.049, 14.456], [2.275, 5.971, 14.484], [0.285, 4.469, 14.524], [-0.282, 0.384, 14.522], [-3.005, 10.887, 14.515], [-3.576, 6.795, 14.533], [-1.045, 3.457, 14.56], [-5.562, 5.299, 14.563], [-2.012, 9.544, 14.581], [-2.244, 7.802, 14.598], [-1.285, 1.717, 14.595], [-6.896, 4.296, 14.568], [-3.81, 5.052, 14.621], [-2.8, 3.714, 14.652], [0.52, 6.223, 14.648], [-0.244, 9.313, 14.682], [-0.5, 7.548, 14.682], [-3.062, 1.959, 14.71], [-3.742, 11.877, 15.73], [1.348, 5.172, 15.756], [-4.583, 6.108, 15.774], [-1.293, 8.566, 15.84], [-1.988, 2.728, 15.837], [-4.803, 3.25, 16.743], [1.072, 2.426, 16.485], [-1.408, 5.484, 16.636], [-3.974, 8.946, 16.752], [1.856, 8.253, 16.744], [-1.229, 8.582, 17.46], [-3.715, 11.886, 17.367], [-1.995, 2.732, 17.445], [-4.54, 6.109, 17.406], [1.35, 5.184, 17.389], [-2.193, 7.817, 18.696], [-4.706, 11.146, 18.606], [-3.032, 1.974, 18.642], [-5.539, 5.311, 18.618], [0.322, 4.465, 18.626], [-1.938, 9.58, 18.694], [-0.27, 0.386, 18.602], [-2.767, 3.745, 18.64], [-5.281, 7.076, 18.662], [0.566, 6.236, 18.582], [-0.188, 9.325, 18.665], [-6.872, 4.304, 18.592], [-1.008, 3.471, 18.668], [-3.528, 6.823, 18.659], [2.317, 5.977, 18.622], [-0.435, 7.569, 18.642], [-2.94, 10.905, 18.624], [-1.266, 1.721, 18.66], [-3.769, 5.074, 18.627], [2.074, 4.229, 18.666], [-1.164, 8.556, 19.927], [-3.71, 11.901, 19.823], [-2.043, 2.729, 19.874], [-4.536, 6.051, 19.866], [1.289, 5.269, 19.843], [-4.794, 3.206, 20.575], [1.032, 2.245, 20.524], [-1.479, 5.645, 20.472], [-3.934, 9.073, 20.623], [1.892, 8.195, 20.537]]}, "structure_relaxed_in_r2scan": {"lattice_angstrom": [[4.176, 8.351, 0.0], [-8.351, 4.176, 0.0], [-4.404, -3.046, 39.585]], "species": ["B", "B", "B", "B", "B", "B", "B", "B", "B", "B", "B", "B", "B", "B", "B", "B", "B", "B", "B", "B", "B", "B", "B", "B", "B", "B", "B", "B", "B", "B", "Gd", "Gd", "Gd", "Gd", "Gd", "As", "As", "As", "As", "As", "As", "Ga", "Ga", "Ga", "Ga", "Ga", "Sb", "Sb", "Sb", "Sb", "Sb", "Ga", "Ga", "Ga", "Ga", "Ga", "As", "As", "As", "As", "As", "Ga", "Ga", "Ga", "Ga", "Ga", "Sb", "Sb", "Sb", "Sb", "Sb", "Ga", "Ga", "Ga", "Ga", "Ga", "As", "As", "As", "As", "As", "Ga", "Ga", "Ga", "Ga", "Ga", "Sb", "Sb", "Sb", "Sb", "Sb", "Ga", "Ga", "Ga", "Ga", "Ga", "As", "As", "As", "As", "As", "Ga", "Ga", "Ga", "Ga", "Ga", "Sb", "Sb", "Sb", "Sb", "Sb", "Ga", "Ga", "Ga", "Ga", "As", "As", "Gd", "Gd", "As", "Ga", "As", "As", "Gd", "Gd", "Gd", "Gd", "Gd", "B", "B", "B", "B", "B", "B", "B", "B", "B", "B", "B", "B", "B", "B", "B", "B", "B", "B", "B", "B", "B", "B", "B", "B", "B", "B", "B", "B", "B", "B", "Gd", "Gd", "Gd", "Gd", "Gd", "B", "B", "B", "B", "B", "B", "B", "B", "B", "B", "B", "B", "B", "B", "B", "B", "B", "B", "B", "B", "B", "B", "B", "B", "B", "B", "B", "B", "B", "B", "Gd", "Gd", "Gd", "Gd", "Gd"], "cartesian_positions_angstrom": [[-3.546, 6.517, -18.105], [2.265, 5.672, -18.037], [-6.904, 4.024, -18.09], [-0.208, 9.012, -18.066], [-1.024, 3.186, -18.015], [-2.552, 7.281, -16.893], [-1.962, 11.364, -16.886], [-4.302, 7.528, -16.879], [-5.314, 8.85, -16.83], [-3.719, 11.606, -16.878], [-5.892, 4.778, -16.884], [3.3, 6.423, -16.832], [-2.808, 5.517, -16.861], [-1.215, 8.268, -16.831], [1.526, 6.671, -16.817], [-4.559, 5.774, -16.872], [1.292, 4.925, -16.793], [0.531, 8.01, -16.839], [-0.962, 10.032, -16.85], [-1.81, 4.181, -16.821], [0.79, 9.779, -16.846], [-2.056, 2.431, -16.819], [-7.633, 5.028, -16.829], [-0.056, 3.94, -16.745], [-0.294, 2.189, -16.765], [-3.526, 6.546, -15.613], [-6.852, 3.992, -15.598], [2.289, 5.696, -15.533], [-0.21, 9.022, -15.561], [-1.123, 3.197, -15.483], [2.771, 8.589, -15.269], [-3.146, 9.486, -15.135], [-4.061, 3.616, -15.192], [-6.337, 6.875, -15.024], [-0.746, 6.109, -15.005], [1.75, 5.178, -13.647], [-3.628, 7.007, -13.67], [-6.946, 4.003, -13.565], [-1.715, 3.626, -13.531], [-0.33, 8.669, -13.528], [1.962, 8.556, -12.624], [-6.237, 6.427, -12.091], [-1.905, 10.362, -12.165], [-2.056, 5.888, -12.041], [2.135, 6.387, -11.588], [-1.907, 2.252, -11.471], [-3.971, 10.394, -10.316], [-4.17, 6.158, -10.333], [-0.068, 6.216, -10.232], [-4.212, 2.252, -10.246], [0.257, 2.094, -10.126], [-4.132, 8.292, -8.736], [-0.022, 8.391, -8.735], [-4.125, 12.469, -8.652], [0.008, 4.178, -8.578], [-4.245, 4.244, -8.561], [-6.286, 4.174, -7.198], [2.136, 4.2, -7.292], [2.081, 8.342, -7.338], [-2.107, 4.157, -7.261], [-2.08, 8.341, -7.308], [-2.089, 10.407, -5.894], [-6.265, 6.299, -5.894], [2.094, 6.282, -5.916], [-2.088, 2.061, -5.913], [-2.083, 6.258, -5.909], [-4.176, 2.088, -4.326], [-4.176, 6.264, -4.326], [-4.176, 10.439, -4.326], [0.0, 2.088, -4.326], [0.0, 6.264, -4.326], [-4.176, 4.176, -2.748], [-4.176, 8.351, -2.748], [0.0, 0.0, -2.748], [0.0, 4.176, -2.748], [0.0, 8.351, -2.748], [-6.264, 4.176, -1.374], [2.088, 4.176, -1.374], [2.088, 8.351, -1.374], [-2.088, 4.176, -1.374], [-2.088, 8.351, -1.374], [-2.088, 10.439, 0.0], [-6.264, 6.264, 0.0], [2.088, 6.264, 0.0], [-2.088, 2.088, 0.0], [-2.088, 6.264, 0.0], [-4.176, 2.088, 1.579], [-4.176, 6.264, 1.579], [-4.176, 10.439, 1.579], [0.0, 2.088, 1.579], [0.0, 6.264, 1.579], [-4.176, 4.176, 3.158], [-4.176, 8.351, 3.158], [0.0, 0.0, 3.158], [0.0, 4.176, 3.158], [0.0, 8.351, 3.158], [-6.264, 4.176, 4.531], [2.088, 4.176, 4.531], [2.088, 8.351, 4.531], [-2.088, 4.176, 4.531], [-2.088, 8.351, 4.531], [-2.032, 10.446, 5.96], [-6.184, 6.265, 5.878], [2.142, 6.28, 5.894], [-2.254, 2.078, 5.998], [-2.092, 6.256, 5.867], [-4.114, 6.068, 7.452], [-4.309, 2.474, 7.729], [0.022, 1.812, 7.359], [0.024, 6.306, 7.429], [-4.163, 10.336, 7.576], [0.134, 3.932, 8.709], [-4.015, 8.171, 9.105], [-0.146, 8.546, 9.025], [4.023, 8.224, 9.189], [-1.722, 4.58, 10.224], [1.936, 8.644, 10.305], [-4.541, 5.012, 10.289], [0.866, 5.901, 10.6], [-6.124, 7.608, 10.342], [-2.642, 2.587, 11.274], [-7.157, 3.742, 11.274], [-1.509, 8.006, 11.287], [-4.177, 8.681, 12.66], [0.912, 2.256, 12.778], [-1.677, 5.521, 12.952], [-4.967, 2.994, 13.028], [1.591, 8.097, 13.086], [1.169, 5.256, 13.215], [-4.554, 5.888, 13.19], [-3.708, 11.868, 13.221], [-1.232, 8.476, 13.3], [-2.121, 2.591, 13.339], [2.007, 4.15, 14.456], [-4.763, 11.067, 14.467], [-5.351, 6.97, 14.466], [2.243, 5.895, 14.527], [0.246, 4.402, 14.543], [-0.32, 0.302, 14.528], [-3.035, 10.8, 14.508], [-3.601, 6.705, 14.516], [-1.083, 3.377, 14.589], [-5.604, 5.223, 14.534], [-2.041, 9.463, 14.544], [-2.273, 7.709, 14.553], [-1.32, 1.633, 14.6], [-6.932, 4.218, 14.556], [-3.85, 4.961, 14.601], [-2.848, 3.617, 14.631], [0.487, 6.141, 14.632], [-0.27, 9.222, 14.648], [-0.528, 7.467, 14.646], [-3.09, 1.869, 14.675], [-3.774, 11.794, 15.74], [1.288, 5.101, 15.786], [-4.626, 6.0, 15.776], [-1.333, 8.485, 15.819], [-2.059, 2.626, 15.857], [-4.953, 3.054, 16.627], [0.909, 2.331, 16.395], [-1.662, 5.449, 16.568], [-4.241, 8.844, 16.402], [1.644, 8.118, 16.688], [-1.327, 8.475, 17.453], [-3.804, 11.798, 17.386], [-2.105, 2.631, 17.474], [-4.636, 5.991, 17.418], [1.233, 5.102, 17.417], [-2.302, 7.721, 18.697], [-4.807, 11.063, 18.631], [-3.133, 1.872, 18.687], [-5.642, 5.214, 18.644], [0.21, 4.381, 18.661], [-2.056, 9.47, 18.685], [-0.376, 0.284, 18.637], [-2.882, 3.631, 18.684], [-5.39, 6.968, 18.663], [0.457, 6.129, 18.632], [-0.299, 9.223, 18.678], [-6.982, 4.209, 18.623], [-1.124, 3.376, 18.704], [-3.64, 6.718, 18.665], [2.208, 5.886, 18.648], [-0.55, 7.469, 18.663], [-3.056, 10.807, 18.638], [-1.378, 1.621, 18.696], [-3.888, 4.968, 18.657], [1.967, 4.135, 18.664], [-1.28, 8.47, 19.925], [-3.8, 11.809, 19.851], [-2.134, 2.623, 19.924], [-4.646, 5.959, 19.886], [1.214, 5.148, 19.873], [-5.009, 3.042, 20.804], [0.859, 2.214, 20.762], [-1.69, 5.52, 20.641], [-4.172, 8.903, 20.764], [1.678, 8.084, 20.754]]}}], "notes_on_the_results": {"notes": ["in cells 1 and 2 the two interfaces together are rich in the semiconductor's anions, as the search could choose among a face's endings and add atoms; a real contact with fewer to draw on could have another barrier", "the relaxation of cells 1 and 2 stopped before it had settled, so those values aren't a fully relaxed interface's", "at electron barriers under 0.19 eV the Fermi level is inside r²SCAN's own conduction band, whose electrons may hold the barrier up", "the search could add or remove atoms at the chemical potentials given, as if from a reservoir, and the interface energy includes what that gained; had the two crystals been their only source, with pure elements left over or the alloy's proportions shifted, the same cells would give 1.75 J/m², or less if those elements reacted in turn", "along (001) this ordered alloy is a stack of pure planes, and the search tried only three of each face's four endings, so which parent compound's layer meets the contact, and a surplus of up to a plane, may come from that limit or from only a slight preference"]}, "run_times": ["structure search with the learned potential PET-MAD, 3 runs (147 to 198 atoms): 882 to 1,186 s each on 16 vCPUs (AMD EPYC).", "r²SCAN relaxation in our DFT code, 2 runs (147 to 198 atoms): 1,112 to 4,344 s each on 16 vCPUs (AMD EPYC, Intel Xeon).", "r²SCAN single point in our DFT code (147 atoms): 757 s on 16 vCPUs (Intel Xeon).", "r²SCAN single point in our DFT code (198 atoms): 576 s on 60 vCPUs (AMD EPYC)."]}